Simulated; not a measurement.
{"formula": "SrBi2Ta2O9", "space_group": "Aea2", "property": "Seebeck coefficient against doping and temperature", "of": {"carriers": "holes"}, "method": {"name": "Boltzmann equation at a constant relaxation time, on r²SCAN's bands with spin–orbit coupling", "program": "The DFT code and BoltzTraP2 26.3.1", "known_error": "In our only tests with gaps over 1 eV in r²SCAN, on three oxides and TiCoSb, whose gaps reach 2.2 eV, it fell short of all 14 measured coefficients, typically by a third. Our checks add no k-points between the lines that a note describes, so a value can occasionally be off by several times what they show, above all where many bands cross near an edge, as in a supercell."}, "notes": ["Each mass is that of one parabolic band with as many holes and the same conductivity or Seebeck coefficient.", "The values without an axis are for grains of all orientations side by side.", "While one sign of carrier conducts, the coefficient depends on how the relaxation time changes with energy, and not on its length. The second set of values has scattering in proportion to the density of states, which in doped crystals missed measurements by more, nearly always falling short, and sometimes had the wrong sign.", "Doping only moves the Fermi level in the static crystal's bands, which is crude at 10²¹ per cm³. Phonon drag and polarons are left out, and whether the crystal can be so doped or so heated isn't calculated."], "caution": "Some of these results are doubtful; see the notes after them.", "values": {"net_doping_per_cm3": [1e+18, 1e+19, 1e+20, 1e+21], "seebeck_coefficient_microvolt_per_K": {"300 K": [748, 550, 352, 161], "600 K": [805, 606, 408, 209], "900 K": [831, 633, 434, 234]}, "seebeck_coefficient_with_scattering_by_density_of_states_microvolt_per_K": {"300 K": [733, 535, 340, 171], "600 K": [809, 610, 412, 214], "900 K": [827, 628, 430, 228]}, "seebeck_coefficient_by_axis_microvolt_per_K": {"a": {"300 K": [749, 551, 354, 163], "600 K": [806, 607, 409, 210], "900 K": [830, 632, 433, 233]}, "b": {"300 K": [718, 519, 320, 115], "600 K": [771, 573, 374, 178], "900 K": [834, 636, 438, 248]}, "c": {"300 K": [750, 552, 355, 164], "600 K": [806, 608, 409, 210], "900 K": [831, 633, 434, 234]}}, "conductivity_over_relaxation_time_1e18_per_ohm_m_s": {"300 K": [0.0081, 0.081, 0.8, 7.6], "600 K": [0.0073, 0.073, 0.73, 7.1], "900 K": [0.0067, 0.067, 0.67, 6.6]}, "conductivity_over_relaxation_time_by_axis_1e18_per_ohm_m_s": {"a": {"300 K": [0.012, 0.12, 1.2, 11], "600 K": [0.011, 0.11, 1.1, 11], "900 K": [0.01, 0.1, 0.99, 9.7]}, "b": {"300 K": [0.0013, 0.013, 0.13, 1.1], "600 K": [0.00086, 0.0086, 0.085, 0.75], "900 K": [0.00073, 0.0073, 0.072, 0.68]}, "c": {"300 K": [0.011, 0.11, 1.1, 11], "600 K": [0.01, 0.1, 1.0, 10], "900 K": [0.0095, 0.095, 0.95, 9.3]}}, "fermi_level_below_the_valence_band_top_eV": {"300 K": [-0.16, -0.11, -0.04, 0.03], "600 K": [-0.38, -0.26, -0.14, -0.01], "900 K": [-0.6, -0.42, -0.24, -0.05]}, "conductivity_mass_in_electron_masses": {"300 K": [3.5, 3.5, 3.5, 3.7], "600 K": [3.9, 3.9, 3.9, 4.0], "900 K": [4.2, 4.2, 4.2, 4.3]}, "seebeck_mass_in_electron_masses": {"300 K": [7.2, 7.2, 7.2, 6.8], "600 K": [5.6, 5.6, 5.5, 5.2], "900 K": [4.6, 4.5, 4.5, 4.3]}, "highest_power_factor_over_relaxation_time_1e10_W_per_m_K2_s": {"300 K": 20, "600 K": 31, "900 K": 36}, "doping_at_that_power_factor_per_cm3": {"300 K": 9e+20, "600 K": 1e+21, "900 K": 1e+21}, "seebeck_coefficient_at_that_power_factor_microvolt_per_K": {"300 K": 170, "600 K": 209, "900 K": 234}, "gap_of_these_bands_eV": 2.84}, "structure": {"cell": {"a": 5.554, "b": 25.159, "c": 5.585}, "sites": [["Sr", "4a", 0, 0, 0], ["Bi", "8b", 0.0064, 0.2003, 0.1081], ["Ta", "8b", 0.0004, 0.0833, 0.5016], ["O", "4a", 0, 0, 0.4866], ["O", "8b", 0.0113, 0.158, 0.477], ["O", "8b", 0.2385, 0.424, 0.7305], ["O", "8b", 0.2406, 0.0744, 0.7507], ["O", "8b", 0.2455, 0.2501, 0.8035]], "relaxed_in": "r²SCAN", "starting_structure": "a calculated one from the Alexandria database"}, "ground_state": {"method": "r²SCAN", "program": "dft", "energy_above_hull_meV_per_atom": 5, "magnetic_order": "none"}, "notes_on_the_results": {"notes": ["The bands have a gap of 2.84 eV, against a gap of 2.86 eV without spin–orbit coupling.", "The sums count the calculated bands' states within 1.2 eV of the band edges, with BoltzTraP2's limit on the Fermi function's argument (fd._FD_XMAX) set to 60. For the second set, our script finds the mean squared velocity at each energy in bins of 0.005 meV, on up to eight randomly shifted k-meshes.", "BoltzTraP2 interpolated the bands from 688 k-points that symmetry leaves distinct, and misses further points near the edges by about 1 meV. The crystal's lattice planes lie up to 12.6 Å apart, so each k-point near a band edge was put on a line of 16 across the zone, at right angles to those planes. As a check, the sums were repeated with lines of half as many, and with a Fourier series that is smoother from one line to the next, each time with other random shifts. That changes the given tables of Seebeck coefficients and conductivities by 2% or less, with a coefficient's size taken as at least 86 μV/K and at most 500.", "The highest power factor is sought among the dopings of 10¹⁷ to 10²¹ per cm³ that give the coefficient the carriers' own sign, and leave the Fermi level within 0.5 eV of the gap. At 600 and 900 K it is still rising at one of those limits.", "The remaining notes are on the crystal's structure and ground state.", "The crystal lies 5 meV per atom above another structure of this formula, a measured one (COD 1525918) in space group Cmc2_1.", "Without spin–orbit coupling, a wide gap in r²SCAN of an oxide of Bi is typically within about 10% of the measured edge of absorption."]}, "run_times": {"this_property": ["r²SCAN+SOC single point with band energies, 3 runs (28 atoms, 32 k-points): from 55 s (bands at 27 k-points) to 2.5 min (bands at 125 k-points) on 16 vCPUs (AMD EPYC), summing to 5.7 min.", "r²SCAN+SOC single point with band energies, 3 runs (28 atoms, 32 k-points): from 4.3 min to 11 min (both of those: bands at 162 k-points) on 16 vCPUs (Intel Xeon), summing to 23 min.", "BoltzTraP2, band interpolation and Boltzmann transport, 3 runs (28 atoms, 46 bands): from 25 s (372 irreducible k-points) to 29 s (688 irreducible k-points) on 4 vCPUs (AMD EPYC), summing to 81 s.", "Together these used 7.8 vCPU-hours."]}}